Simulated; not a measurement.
{"formula": "La5Ir2In2", "space_group": "Cmce", "property": "Bader charges", "method": {"name": "r²SCAN, with Bader's analysis of the density", "program": "our DFT code", "known_error": "In our tests on over 100 crystals, our DFT code's and VASP's mean charges of an element differed by 0.01 e in the median, and by about 0.3 e at most, in perchlorates, where our DFT code's match a calculation with all the electrons."}, "notes": ["Sites are numbered by element in the order of the structure's list, and are given only where an element's atoms differ by 0.05 e or more.", "A Bader charge is not an oxidation state: in a salt it's usually smaller, and in an alloy it also counts how the atoms share the space.", "Our own script averages the atoms' charges, and gives any maximum of the density on a bond between two like atoms of a non-metal or metalloid to those atoms.", "Electrons between the atoms, as in an electride, count as an atom's unless the density has a maximum there.", "The values leave out spin–orbit coupling."], "structure": {"cell": {"a": 16.448, "b": 7.294, "c": 8.887}, "sites": [["La", "4a", 0, 0, 0], ["La", "16g", 0.1184, 0.1533, 0.3214], ["Ir", "8f", 0, 0.1367, 0.6185], ["In", "8d", 0.2141, 0, 0]], "relaxed_in": "r²SCAN", "starting_structure": "a calculated one from the Alexandria database"}, "values": {"mean_charges_e": {"La": 1.23, "Ir": -1.84, "In": -1.22}, "charges_of_unlike_sites_e": {"La1": 1.09, "La2": 1.26}, "mean_basin_volumes_Å3": {"La": 24.9, "Ir": 29.9, "In": 41.1}}, "ground_state": {"method": "r²SCAN", "program": "our DFT code", "energy_above_hull_meV_per_atom": 70, "magnetic_order": "none"}, "run_times": {"this_property": ["Our DFT code, r²SCAN single point with Bader charges (18 atoms, 160 k-points): 37 s on 16 vCPUs (Intel Xeon)."]}}